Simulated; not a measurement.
{"formula": "Tl2UCl6", "space_group": "P2_1/c", "property": "magnetic ground state among collinear orders", "method": {"name": "r²SCAN+U (U = 1 eV on uranium)", "program": "dft", "known_error": "On oxides and halides of Ce and uranium we have tested it on only two measured magnets, which are too few to give its error."}, "notes": ["The moments are spins alone, and a site's is that within a sphere whose radius is about 0.4 of its atom's shortest bond.", "The values with spin–orbit coupling rest on a further run, with no atom moved and the spins started along c. All the others leave it out. A small change in an actinide's spin doesn't show that the coupling matters little.", "The moments on uranium are the spins alone, without the orbital moment, which opposes the spin and is usually as large or larger. The real moments on uranium, and their order, may be quite different, or they may vanish.", "In our tests on UO₂, CeO₂ and CeF₃, the gap in r²SCAN+U was about 1 to 3 eV too narrow (against the measured gaps in Chen and Kaltsoyannis, J. Phys. Chem. C 126, 11426, 2022; Lukens et al., Chemical Science, 2023; and Itoh et al., Journal of Luminescence, 2009).", "With spin–orbit coupling a gap in r²SCAN+U is usually too narrow, so it needn't be nearer the real one than the gap without."], "caution": "Some of these results are doubtful; see the notes after them.", "structure": {"cell": {"a": 7.23, "b": 8.298, "c": 11.957, "beta": 123.55}, "sites": [["Tl", "4e", 0.2782, 0.0889, 0.7463], ["U", "2a", 0, 0, 0], ["Cl", "4e", 0.143, 0.0364, 0.2538], ["Cl", "4e", 0.2225, 0.7282, 0.0547], ["Cl", "4e", 0.3494, 0.16, 0.0407]], "relaxed_in": "r²SCAN+U (U = 1 eV on uranium)", "starting_structure": "a calculated one from the Alexandria database"}, "values": {"magnetic_order": "ferromagnetic", "kind_of_order_is_decided_in_this_method": false, "net_moment_μB_per_formula_unit": 2.0, "magnetisation_T": 0.078, "site_moments_μB": {"U": 1.88}, "with_spin_orbit": {"sizes_of_spin_moments_μB": {"U": 1.77}, "net_spin_moment_μB_per_formula_unit": 1.9}, "without_it_on_the_same_k_points": {"sizes_of_spin_moments_μB": {"U": 1.88}, "net_spin_moment_μB_per_formula_unit": 2.0}}, "ground_state": {"method": "r²SCAN+U", "program": "dft", "energy_above_hull_meV_per_atom": 0}, "notes_on_the_results": {"notes": ["The magnetic order is undecided, since the lowest states are too close to rank with confidence. One of them has opposed spins and no net moment, and the values are for another. The spins lie 7.2 Å or more apart and hardly couple, so they would be paramagnetic at all but the lowest temperatures.", "This is the lowest state found from seven collinear starts. With the full k-points, and relaxed only where that promised a gain, the best other state, in which the share of U–U pairs that are opposed is all at 7.23 Å and all at 7.28 Å, lies within 0.1 meV per U of it.", "The electrons with a U may settle in several states, and this is the lowest that a search found in this cell."]}}